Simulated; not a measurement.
{"series": "Light impurities in NbAl₃, between the sites", "what_changes": "the guest", "about": "These values are gathered from the members' own records, and the series may have further members that aren't given here. A pair of members is compared in the methods that have both. The methods disagree on it if two put it in opposite orders, each by more than any stated margin, and it's otherwise too close to tell if one is within that margin. Signs are counted likewise. A percentage is null where the mean size is within the margin. Agreement between methods doesn't show that they're right.", "quantities": [{"quantity": "the static solution energy from the guest's element, in eV", "methods_and_checks": ["Calculated in VASP, in an ideal crystal, at r²SCAN's structures, which began from learned potentials' searches. The other methods are single points. We found no sound measurement for this sort of guest and host, so these values are unchecked."], "members": [{"member": "H", "note": "The guest's element is taken as H₂ gas.", "r²SCAN": 0.49, "r²SCAN+rVV10": 0.45, "PBEsol": 0.33, "RPBE": 0.64}, {"member": "He", "note": "The guest's element is taken as He gas.", "r²SCAN": 3.9, "r²SCAN+rVV10": 3.88, "PBEsol": 3.6, "RPBE": 3.82}, {"member": "B", "note": "The guest's element is taken as α-rhombohedral B.", "r²SCAN": 1.66, "r²SCAN+rVV10": 1.68, "PBEsol": 1.57, "RPBE": 1.5}, {"member": "N", "note": "The guest's element is taken as N₂ gas.", "r²SCAN": 0.7, "r²SCAN+rVV10": 0.58, "PBEsol": 0.49, "RPBE": 1.11}, {"member": "O", "note": "The guest's element is taken as O₂ gas.", "r²SCAN": -1.57, "r²SCAN+rVV10": -1.68, "PBEsol": -1.65, "RPBE": -1.08}, {"member": "F", "note": "The guest's element is taken as F₂ gas.", "r²SCAN": -0.7, "r²SCAN+rVV10": -0.77, "PBEsol": -0.54, "RPBE": -0.21}, {"member": "P", "note": "The guest's element is taken as P₂ gas, which is not its standard state.", "r²SCAN": 3.19, "r²SCAN+rVV10": 3.03, "PBEsol": 2.72, "RPBE": 3.21}, {"member": "S", "note": "The guest's element is taken as S₂ gas, which is not its standard state.", "r²SCAN": 3.25, "r²SCAN+rVV10": 3.11, "PBEsol": 2.64, "RPBE": 3.17}, {"member": "Cl", "note": "The guest's element is taken as Cl₂ gas.", "r²SCAN": 5.19, "r²SCAN+rVV10": 5.04, "PBEsol": 4.71, "RPBE": 5.15}, {"member": "Ar", "note": "The guest's element is taken as Ar gas. In its lowest form the guest has taken a host atom's site, and pushed that atom out. In the lowest interstitial at least one of the host's atoms has left its own site, which may take a high barrier. The values assume that such an atom stays near, though it may go off altogether and leave the guest with a vacancy. By the quicker settings, the guest in the undisturbed crystal lies about 0.5 eV higher, and would have a higher solution energy, a stronger binding to vacancies and perhaps a lower barrier, by up to that much. Its own record lists a doubt.", "r²SCAN": 10.61, "r²SCAN+rVV10": 10.48, "PBEsol": 10.03, "RPBE": 10.32}, {"member": "Br", "note": "The guest's element is taken as Br₂ gas, which is not its standard state.", "r²SCAN": 7.32, "r²SCAN+rVV10": 7.16, "PBEsol": 6.68, "RPBE": 7.14}, {"member": "I", "note": "The guest's element is taken as I₂ gas, which is not its standard state. In its lowest form the guest has taken a host atom's site, and pushed that atom out. In the lowest interstitial at least one of the host's atoms has left its own site, which may take a high barrier. The values assume that such an atom stays near, though it may go off altogether and leave the guest with a vacancy. Its own record lists a doubt.", "r²SCAN": 8.66, "r²SCAN+rVV10": 8.42, "PBEsol": 7.74, "RPBE": 8.32}], "agreement": {"margin": 0.03, "all methods": {"on_each_member's_sign": {"agree": 12, "disagree": 0}, "on_each_pair's_order": {"agree": 65, "disagree": 1}}, "r²SCAN+rVV10 against r²SCAN": {"on_each_member's_sign": {"agree": 12, "disagree": 0}, "on_each_pair's_order": {"agree": 66, "disagree": 0}, "mean_difference": -0.11, "mean_absolute_difference_as_percent_of_the_mean_size": 2.9, "mean_absolute_difference_in_changes_between_members_as_percent_of_their_mean_size": 1.8}, "PBEsol against r²SCAN": {"on_each_member's_sign": {"agree": 12, "disagree": 0}, "on_each_pair's_order": {"agree": 65, "disagree": 1}, "mean_difference": -0.365, "mean_absolute_difference_in_changes_between_members_as_percent_of_their_mean_size": 8.0}, "RPBE against r²SCAN": {"on_each_member's_sign": {"agree": 12, "disagree": 0}, "on_each_pair's_order": {"agree": 65, "disagree": 1}, "mean_difference": 0.0325, "mean_absolute_difference_as_percent_of_the_mean_size": 5.8, "mean_absolute_difference_in_changes_between_members_as_percent_of_their_mean_size": 7.5}}}, {"quantity": "the static migration barrier in the easiest direction, in eV", "methods_and_checks": [{"for": ["H"], "about": "Calculated in VASP, in an ideal crystal, at r²SCAN's structures, which began from learned potentials' searches. The other methods are single points. A check against measurements of hydrogen in compounds had too few cases for a verdict."}, {"for": ["He", "F", "P", "S", "Cl", "Ar", "Br", "I"], "about": "Calculated in VASP, in an ideal crystal, at r²SCAN's structures, which began from learned potentials' searches. The other methods are single points. We found no sound measurement for this sort of guest and host, so these values are unchecked."}, {"for": ["B", "N", "O"], "about": "Calculated in VASP, in an ideal crystal, at r²SCAN's structures, which began from learned potentials' searches. The other methods are single points. A check against measurements of B, C, N or O in compounds had too few cases for a verdict."}], "members": [{"member": "H", "r²SCAN": 0.52, "r²SCAN+rVV10": 0.53, "PBEsol": 0.54, "RPBE": 0.5}, {"member": "He", "note": "With vacancies in equilibrium, r²SCAN has at most about 10^-1 of the guests as interstitials at 400 °C. Its own record lists a doubt.", "r²SCAN": 0.88, "r²SCAN+rVV10": 0.89, "PBEsol": 0.93, "RPBE": 0.92}, {"member": "B", "r²SCAN": 2.33, "r²SCAN+rVV10": 2.33, "PBEsol": 2.21, "RPBE": 2.17}, {"member": "N", "r²SCAN": 1.22, "r²SCAN+rVV10": 1.23, "PBEsol": 1.31, "RPBE": 1.17}, {"member": "O", "r²SCAN": 0.55, "r²SCAN+rVV10": 0.56, "PBEsol": 0.65, "RPBE": 0.52}, {"member": "F", "note": "Its own record lists a doubt.", "r²SCAN": 0.43, "r²SCAN+rVV10": 0.43, "PBEsol": 0.38, "RPBE": 0.32}, {"member": "P", "note": "With vacancies in equilibrium, r²SCAN has at most about 10^-25 of the guests as interstitials at 400 °C.", "r²SCAN": 0.7, "r²SCAN+rVV10": 0.71, "PBEsol": 0.64, "RPBE": 0.59}, {"member": "S", "note": "With vacancies in equilibrium, r²SCAN has at most about 10^-16 of the guests as interstitials at 400 °C.", "r²SCAN": 1.04, "r²SCAN+rVV10": 1.03, "PBEsol": 1.1, "RPBE": 1.05}, {"member": "Cl", "note": "With vacancies in equilibrium, r²SCAN has at most about 10^-15 of the guests as interstitials at 400 °C.", "r²SCAN": 0.69, "r²SCAN+rVV10": 0.68, "PBEsol": 0.7, "RPBE": 0.69}, {"member": "Ar", "note": "In its lowest form the guest has taken a host atom's site, and pushed that atom out. In the lowest interstitial at least one of the host's atoms has left its own site, which may take a high barrier. The values assume that such an atom stays near, though it may go off altogether and leave the guest with a vacancy. By the quicker settings, the guest in the undisturbed crystal lies about 0.5 eV higher, and would have a higher solution energy, a stronger binding to vacancies and perhaps a lower barrier, by up to that much. With vacancies in equilibrium, r²SCAN has at most about 10^-22 of the guests as interstitials at 400 °C. Its own record lists a doubt.", "r²SCAN": 1.08, "r²SCAN+rVV10": 1.06, "PBEsol": 0.88, "RPBE": 1.09}, {"member": "Br", "note": "With vacancies in equilibrium, r²SCAN has at most about 10^-26 of the guests as interstitials at 400 °C. Its own record lists a doubt.", "r²SCAN+rVV10": 0.32, "PBEsol": 0.27, "RPBE": 0.32}, {"member": "I", "note": "In its lowest form the guest has taken a host atom's site, and pushed that atom out. In the lowest interstitial at least one of the host's atoms has left its own site, which may take a high barrier. The values assume that such an atom stays near, though it may go off altogether and leave the guest with a vacancy. With vacancies in equilibrium, r²SCAN has at most about 10^-30 of the guests as interstitials at 400 °C. Its own record lists a doubt.", "r²SCAN": 2.01, "r²SCAN+rVV10": 2.04, "PBEsol": 1.84, "RPBE": 1.67}]}, {"quantity": "log₁₀ of a lone interstitial's diffusivity in m²/s, in the fastest direction at 400 °C, by transition-state theory with the guest's own vibrations", "methods_and_checks": [{"for": ["H"], "about": "Calculated in VASP, in an ideal crystal, at r²SCAN's structures, which began from learned potentials' searches. The other methods are single points. A check against measurements of hydrogen in compounds had too few cases for a verdict."}, {"for": ["He", "F", "P", "S", "Cl", "Ar", "Br", "I"], "about": "Calculated in VASP, in an ideal crystal, at r²SCAN's structures, which began from learned potentials' searches. The other methods are single points. We found no sound measurement for this sort of guest and host, so these values are unchecked."}, {"for": ["B", "N", "O"], "about": "Calculated in VASP, in an ideal crystal, at r²SCAN's structures, which began from learned potentials' searches. The other methods are single points. A check against measurements of B, C, N or O in compounds had too few cases for a verdict."}], "members": [{"member": "H", "r²SCAN+rVV10": -10.0, "PBEsol": -10.0, "RPBE": -9.7}, {"member": "He", "note": "With vacancies in equilibrium, r²SCAN has at most about 10^-1 of the guests as interstitials at 400 °C. Its own record lists a doubt.", "r²SCAN": -12.0, "r²SCAN+rVV10": -12.1, "PBEsol": -12.3, "RPBE": -12.3}, {"member": "B", "r²SCAN": -23.0, "r²SCAN+rVV10": -23.0, "PBEsol": -22.2, "RPBE": -21.7}, {"member": "N", "r²SCAN": -15.2, "r²SCAN+rVV10": -15.3, "PBEsol": -15.8, "RPBE": -14.6}, {"member": "O", "r²SCAN": -10.8, "r²SCAN+rVV10": -10.9, "PBEsol": -11.2, "RPBE": -10.3}, {"member": "F", "note": "Its own record lists a doubt.", "r²SCAN": -9.8, "r²SCAN+rVV10": -9.8, "PBEsol": -9.4, "RPBE": -9.0}, {"member": "P", "note": "With vacancies in equilibrium, r²SCAN has at most about 10^-25 of the guests as interstitials at 400 °C.", "r²SCAN": -11.8, "r²SCAN+rVV10": -11.8, "PBEsol": -11.3, "RPBE": -11.0}, {"member": "S", "note": "With vacancies in equilibrium, r²SCAN has at most about 10^-16 of the guests as interstitials at 400 °C.", "r²SCAN": -14.0, "r²SCAN+rVV10": -13.9, "PBEsol": -14.3, "RPBE": -13.9}, {"member": "Cl", "note": "With vacancies in equilibrium, r²SCAN has at most about 10^-15 of the guests as interstitials at 400 °C.", "r²SCAN": -12.0, "r²SCAN+rVV10": -12.0, "PBEsol": -12.1, "RPBE": -12.0}, {"member": "Ar", "note": "In its lowest form the guest has taken a host atom's site, and pushed that atom out. In the lowest interstitial at least one of the host's atoms has left its own site, which may take a high barrier. The values assume that such an atom stays near, though it may go off altogether and leave the guest with a vacancy. By the quicker settings, the guest in the undisturbed crystal lies about 0.5 eV higher, and would have a higher solution energy, a stronger binding to vacancies and perhaps a lower barrier, by up to that much. With vacancies in equilibrium, r²SCAN has at most about 10^-22 of the guests as interstitials at 400 °C. Its own record lists a doubt.", "r²SCAN": -14.4, "r²SCAN+rVV10": -14.2, "PBEsol": -13.0, "RPBE": -14.5}, {"member": "Br", "note": "With vacancies in equilibrium, r²SCAN has at most about 10^-26 of the guests as interstitials at 400 °C. Its own record lists a doubt.", "r²SCAN+rVV10": -10.0, "PBEsol": -9.5}, {"member": "I", "note": "In its lowest form the guest has taken a host atom's site, and pushed that atom out. In the lowest interstitial at least one of the host's atoms has left its own site, which may take a high barrier. The values assume that such an atom stays near, though it may go off altogether and leave the guest with a vacancy. With vacancies in equilibrium, r²SCAN has at most about 10^-30 of the guests as interstitials at 400 °C. Its own record lists a doubt.", "r²SCAN": -21.5, "r²SCAN+rVV10": -21.8, "PBEsol": -20.3, "RPBE": -19.0}]}]}